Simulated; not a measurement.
{"material": "amorphous SiO₂/largely crystalline HfO₂ with an oxide layer of 50% Sn and 50% Te", "family": "dipole layers between amorphous silica and largely crystalline hafnia", "design": {"dopant": "Sn", "codopant": "Te", "share": 50}, "added_cations_1e14_per_cm2": {"Sn": 3.63, "Te": 3.63}, "method": "Learned potentials made this structure. NEP89 quenched the two films, and PET-MAD relaxed them, and then, with every mass set to 25 u, melted the middle of the stack at 5000 K, held it at 3200 K for 4.5 ps, cooled it to 1400 K in 9 ps and then to 100 K, and relaxed it. r²SCAN at 500 eV (PAW, Γ point, dipole correction) then relaxed it for up to 12 steps, towards 0.12 eV/Å. Atoms tagged 0 stayed where the potentials put them, and those tagged 2 moved as one body. The undoped stacks' and crystalline oxides' values were calculated beforehand in the DFT code, with the same PAW files. A threshold shift is the vacuum step of a blank, which is the same stack with a layer of HfO₂, less this stack's.", "check_against_measurements": "This method missed its check: for six elements, differences between mean shifts were 0.32 V off, where 0.25 was allowed and predicting no change gives 0.44. That supports a large change's direction, and not its size. The other quantities are unchecked. No measured shift was compared for Sn. No measured shift was compared for Te.", "limits": "There is no silicon channel, gate metal or fixed charge, and the layer was put at the interface by hand. The potentials have no explicit long-range electrostatics. PET-MAD's energies favour large dipoles more than r²SCAN's do, so it probably exaggerates differences between layers. The slab's free faces can set its gap. The melt's height is fixed by an assumed volume for each oxide, which the added thickness mostly repeats.", "note": "This is one small glass. Its step scatters from glass to glass by 0.6 to 1.2 V, depending on the layer, so only the mean of many is a prediction. A state's shares are as the DFT code divides it among the atoms, and another division would give other shares.", "zero_of_the_shifts": "The blank only adds HfO₂ to HfO₂, which should shift nothing, yet its vacuum step lies 0.26 ± 0.05 V from that of the stack with no layer, for an unknown cause. So the zero of these shifts is unsure by about that much, and those from the blank were mostly more negative than the measured ones.", "threshold_shift_of_all_cells_V": {"mean": -0.39, "standard_error": 0.078, "cells": 126, "mean_from_the_stack_with_no_layer": -0.134}, "r2SCAN": {"vacuum_step_hafnia_less_silica_eV": -1.334, "slab_gap_eV": 3.487, "highest_filled_state_shares": {"O": 0.8, "Si": 0.0, "Hf": 0.02, "Te": 0.16, "Sn": 0.01}, "lowest_empty_state_shares": {"O": 0.47, "Si": 0.02, "Hf": 0.04, "Te": 0.34, "Sn": 0.14}, "threshold_shift_V": 0.45, "largest_force_left_eV_per_angstrom": 0.095, "dopants": {"Sn": {"effective_coordination_number": 4.82, "oxygen_bond_angstrom": 2.012, "share_of_its_oxygens_on_Si": 0.35, "share_of_its_oxygens_on_Hf": 0.29}, "Te": {"effective_coordination_number": 3.0, "oxygen_bond_angstrom": 1.892, "share_of_its_oxygens_on_Si": 0.17, "share_of_its_oxygens_on_Hf": 0.5}}, "Si_O_Si_bridges": 43, "oxygens_on_one_Si": 10, "O_O_bonds": 0}, "structure_from_the_learned_potentials": {"cell_angstrom": [10.5, 10.5, 30.0], "elements": "O Si O O O O Si O O O Si O O Si O O Si Si Si O O Si O O O Si Si O Si O O O Si O O Si Si O O Si O Si O Si O O O O Si Si O O Si O O Si O O Si O O O O O O O Si O O O Si O O O Hf O O O O O Hf O O Hf O O Hf O O O Hf O O O Hf O O O Hf O Hf O O O O O O O O O O O Hf O O Hf Hf Hf O O Hf O O Hf Hf Hf Hf Hf Hf Hf O O O Hf Hf Hf O O O O O O Hf O O Te Te O O O O O O O Sn Sn O O Sn O O O O O Te O Sn Te", "tags": "010010001011001101110100101100110100100110001000000100100001011101101111112212221112112212212112212111222112122222112122222121222111111121111212111111111111111111111111", "positions_angstrom": [[7.891, 5.193, 6.514], [9.265, 1.69, 10.577], [6.822, 0.282, 8.244], [1.609, 0.13, 8.195], [1.796, 1.657, 10.446], [0.536, 1.276, 6.073], [8.693, 3.921, 7.178], [8.406, 7.182, 8.216], [7.196, 4.668, 16.966], [0.491, 7.145, 8.108], [9.071, 4.673, 10.263], [7.75, 1.682, 10.062], [2.058, 3.404, 5.564], [9.74, 7.282, 9.154], [9.999, 6.01, 10.173], [6.819, 8.664, 10.117], [4.563, 2.6, 8.453], [1.002, 0.914, 17.229], [2.168, 5.359, 11.535], [7.684, 5.292, 10.697], [5.439, 8.671, 7.947], [9.416, 9.236, 11.621], [3.94, 5.146, 5.426], [1.858, 6.798, 5.835], [2.44, 5.772, 9.998], [4.308, 0.776, 6.124], [6.149, 5.44, 11.053], [0.044, 8.703, 12.676], [6.03, 9.64, 9.098], [7.02, 7.79, 6.041], [5.244, 9.076, 12.192], [4.033, 2.071, 12.486], [7.302, 1.797, 8.51], [9.678, 8.597, 10.134], [4.41, 7.724, 5.68], [0.564, 7.515, 6.512], [6.579, 8.292, 11.695], [9.622, 7.086, 5.884], [4.414, 2.258, 5.376], [4.36, 3.318, 11.509], [9.518, 0.39, 11.549], [1.221, 1.483, 8.997], [6.127, 2.892, 8.551], [3.434, 6.524, 6.162], [5.836, 3.963, 11.664], [3.928, 3.719, 7.498], [5.436, 10.142, 5.767], [4.317, 1.161, 7.716], [8.194, 6.815, 6.635], [3.628, 3.622, 5.909], [8.135, 2.38, 7.226], [1.976, 6.736, 12.437], [0.884, 2.815, 6.494], [3.536, 6.479, 7.771], [10.102, 1.469, 9.219], [1.424, 10.497, 6.573], [8.848, 4.271, 8.739], [2.868, 0.084, 5.836], [5.616, 8.594, 6.331], [9.391, 3.261, 11.145], [0.703, 9.109, 6.254], [6.202, 6.752, 12.016], [3.496, 4.595, 12.022], [4.815, 10.301, 9.983], [10.112, 3.799, 6.405], [4.055, 2.85, 9.973], [3.735, 6.545, 9.387], [1.507, 2.741, 8.01], [5.128, 5.785, 9.82], [7.993, 8.801, 12.318], [4.058, 9.324, 11.07], [3.726, 7.985, 10.184], [4.906, 6.405, 18.715], [6.699, 8.658, 20.81], [10.126, 0.602, 23.095], [8.378, 9.986, 22.808], [0.721, 2.198, 16.307], [6.626, 9.664, 24.62], [8.377, 7.262, 22.616], [8.373, 2.013, 22.609], [10.178, 4.969, 19.276], [10.41, 10.254, 17.16], [6.514, 0.867, 20.879], [4.875, 8.517, 24.197], [10.075, 8.647, 20.789], [10.148, 4.663, 17.088], [1.374, 8.518, 24.201], [1.374, 4.74, 22.811], [3.196, 8.598, 20.734], [4.875, 9.987, 22.806], [8.374, 3.264, 24.195], [8.494, 3.622, 18.943], [8.376, 4.738, 22.808], [1.567, 3.756, 18.698], [8.4, 7.491, 20.514], [3.126, 1.971, 24.564], [3.13, 7.223, 24.573], [10.09, 6.132, 21.01], [6.625, 5.851, 23.1], [3.094, 0.841, 20.741], [10.003, 10.09, 19.237], [8.347, 0.925, 19.025], [4.873, 4.739, 22.809], [6.622, 7.223, 24.568], [6.624, 1.972, 24.562], [1.361, 9.199, 19.194], [1.349, 6.222, 19.175], [4.871, 7.264, 22.613], [8.953, 3.611, 14.624], [4.873, 2.013, 22.608], [10.121, 1.97, 24.567], [1.374, 9.988, 22.808], [3.124, 0.602, 23.094], [1.372, 7.266, 22.618], [4.692, 0.073, 15.428], [8.438, 2.258, 20.496], [8.376, 8.516, 24.199], [3.153, 4.934, 19.336], [3.124, 9.664, 24.621], [1.371, 2.015, 22.611], [4.874, 3.264, 24.194], [10.127, 9.663, 24.624], [10.122, 7.221, 24.577], [1.348, 7.65, 20.558], [10.124, 5.854, 23.102], [1.38, 2.292, 20.494], [1.373, 3.266, 24.197], [6.627, 0.601, 23.093], [3.124, 5.854, 23.101], [6.76, 10.062, 19.222], [0.827, 1.956, 13.385], [6.326, 1.91, 16.236], [4.832, 1.09, 18.694], [6.794, 4.803, 19.104], [4.973, 7.579, 20.549], [4.904, 2.315, 20.427], [6.624, 4.412, 24.622], [6.683, 3.377, 20.623], [0.976, 4.34, 11.778], [10.128, 0.88, 20.978], [3.111, 3.388, 20.716], [10.124, 4.411, 24.624], [3.219, 9.954, 19.142], [3.123, 4.412, 24.624], [5.001, 9.038, 19.068], [0.622, 7.153, 13.713], [8.627, 3.483, 16.544], [2.776, 9.911, 11.853], [4.893, 3.852, 18.962], [3.448, 3.188, 16.187], [8.378, 8.868, 18.965], [3.294, 6.102, 20.955], [0.853, 1.285, 18.846], [9.821, 5.917, 13.265], [2.254, 1.261, 12.277], [1.642, 3.974, 16.535], [2.956, 5.549, 17.213], [2.612, 0.498, 17.268], [0.098, 3.863, 13.498], [6.766, 9.778, 17.096], [10.238, 3.457, 20.676], [6.549, 6.083, 20.828], [8.458, 6.124, 19.028], [3.13, 8.346, 17.426], [4.211, 6.971, 16.954], [1.345, 4.811, 14.755], [4.306, 1.595, 16.77], [6.589, 0.168, 15.495]]}, "structure_after_r2SCAN": {"cell_angstrom": [10.5, 10.5, 30.0], "elements": "O Si O O O O Si O O O Si O O Si O O Si Si Si O O Si O O O Si Si O Si O O O Si O O Si Si O O Si O Si O Si O O O O Si Si O O Si O O Si O O Si O O O O O O O Si O O O Si O O O Hf O O O O O Hf O O Hf O O Hf O O O Hf O O O Hf O O O Hf O Hf O O O O O O O O O O O Hf O O Hf Hf Hf O O Hf O O Hf Hf Hf Hf Hf Hf Hf O O O Hf Hf Hf O O O O O O Hf O O Te Te O O O O O O O Sn Sn O O Sn O O O O O Te O Sn Te", "tags": "010010001011001101110100101100110100100110001000000100100001011101101111112212221112112212212112212111222112122222112122222121222111111121111212111111111111111111111111", "positions_angstrom": [[7.891, 5.193, 6.514], [9.253, 1.682, 10.608], [6.822, 0.282, 8.244], [1.609, 0.13, 8.195], [1.891, 1.591, 10.403], [0.536, 1.276, 6.073], [8.693, 3.921, 7.178], [8.406, 7.182, 8.216], [7.47, 4.319, 16.712], [0.491, 7.145, 8.108], [9.103, 4.676, 10.257], [7.752, 1.708, 10.061], [2.058, 3.404, 5.564], [9.74, 7.282, 9.154], [10.022, 6.015, 10.165], [6.841, 8.664, 10.105], [4.563, 2.6, 8.453], [1.33, 0.582, 16.895], [2.243, 5.352, 11.493], [7.729, 5.309, 10.706], [5.439, 8.671, 7.947], [9.43, 9.212, 11.62], [3.94, 5.146, 5.426], [1.858, 6.798, 5.835], [2.512, 5.766, 9.968], [4.308, 0.776, 6.124], [6.184, 5.416, 11.023], [0.073, 8.681, 12.66], [6.03, 9.64, 9.098], [7.02, 7.79, 6.041], [5.298, 9.055, 12.198], [4.077, 2.063, 12.463], [7.302, 1.797, 8.51], [9.682, 8.6, 10.124], [4.41, 7.724, 5.68], [0.564, 7.515, 6.512], [6.606, 8.257, 11.673], [9.622, 7.086, 5.884], [4.414, 2.258, 5.376], [4.398, 3.32, 11.499], [9.455, 0.363, 11.563], [1.221, 1.483, 8.997], [6.127, 2.892, 8.551], [3.434, 6.524, 6.162], [5.887, 3.939, 11.632], [3.928, 3.719, 7.498], [5.436, 10.142, 5.767], [4.317, 1.161, 7.716], [8.194, 6.815, 6.635], [3.628, 3.622, 5.909], [8.135, 2.38, 7.226], [2.02, 6.726, 12.39], [0.884, 2.815, 6.494], [3.536, 6.479, 7.771], [10.116, 1.478, 9.269], [1.424, 10.497, 6.573], [8.848, 4.271, 8.739], [2.868, 0.084, 5.836], [5.616, 8.594, 6.331], [9.398, 3.266, 11.172], [0.703, 9.109, 6.254], [6.201, 6.724, 11.994], [3.57, 4.618, 12.026], [4.836, 10.298, 10.002], [10.112, 3.799, 6.405], [4.063, 2.876, 9.968], [3.799, 6.536, 9.366], [1.507, 2.741, 8.01], [5.198, 5.771, 9.767], [8.023, 8.726, 12.319], [4.108, 9.292, 11.081], [3.807, 7.961, 10.184], [5.261, 6.025, 18.374], [7.054, 8.287, 20.477], [10.477, 0.201, 22.754], [8.73, 9.585, 22.467], [1.037, 1.864, 15.981], [6.978, 9.263, 24.279], [8.728, 6.861, 22.275], [8.725, 1.611, 22.268], [10.512, 4.586, 18.96], [10.773, 9.891, 16.802], [6.861, 0.483, 20.533], [5.226, 8.115, 23.856], [10.421, 8.273, 20.439], [10.417, 4.299, 16.798], [1.726, 8.117, 23.86], [1.726, 4.338, 22.47], [3.546, 8.226, 20.386], [5.226, 9.586, 22.464], [8.726, 2.862, 23.854], [8.821, 3.244, 18.64], [8.727, 4.336, 22.467], [1.918, 3.386, 18.34], [8.746, 7.123, 20.179], [3.478, 1.57, 24.223], [3.481, 6.821, 24.232], [10.442, 5.758, 20.673], [6.977, 5.45, 22.758], [3.432, 0.458, 20.388], [10.353, 9.703, 18.874], [8.695, 0.55, 18.681], [5.224, 4.338, 22.468], [6.973, 6.822, 24.227], [6.976, 1.57, 24.221], [1.71, 8.812, 18.842], [1.691, 5.84, 18.847], [5.223, 6.862, 22.272], [9.025, 3.485, 14.383], [5.224, 1.612, 22.267], [10.473, 1.569, 24.226], [1.726, 9.587, 22.467], [3.476, 0.201, 22.752], [1.723, 6.864, 22.277], [5.034, -0.169, 15.11], [8.786, 1.863, 20.164], [8.728, 8.114, 23.858], [3.492, 4.554, 19.003], [3.475, 9.263, 24.28], [1.723, 1.614, 22.27], [5.225, 2.862, 23.853], [10.478, 9.261, 24.283], [10.474, 6.819, 24.236], [1.698, 7.273, 20.22], [10.476, 5.452, 22.761], [1.726, 1.897, 20.164], [1.725, 2.864, 23.856], [6.978, 0.199, 22.752], [3.475, 5.452, 22.76], [7.11, 9.687, 18.875], [0.828, 1.895, 13.208], [6.644, 1.643, 15.953], [5.166, 0.727, 18.36], [7.114, 4.428, 18.822], [5.322, 7.213, 20.219], [5.24, 1.934, 20.104], [6.976, 4.011, 24.281], [7.015, 2.991, 20.316], [1.055, 4.312, 11.625], [10.478, 0.486, 20.634], [3.442, 3.016, 20.386], [10.476, 4.01, 24.283], [3.575, 9.564, 18.779], [3.474, 4.011, 24.283], [5.36, 8.655, 18.726], [0.671, 7.126, 13.657], [8.88, 3.152, 16.277], [2.828, 9.848, 11.882], [5.224, 3.453, 18.627], [3.721, 2.849, 15.786], [8.723, 8.483, 18.608], [3.647, 5.724, 20.609], [1.144, 0.933, 18.504], [9.907, 5.883, 13.185], [2.327, 1.207, 12.232], [1.933, 3.652, 16.206], [3.299, 5.205, 16.878], [2.946, 0.188, 16.956], [0.155, 3.812, 13.309], [7.082, 9.488, 16.741], [10.596, 3.071, 20.348], [6.885, 5.708, 20.509], [8.792, 5.74, 18.718], [3.506, 7.965, 17.098], [4.568, 6.585, 16.621], [1.514, 4.625, 14.534], [4.624, 1.321, 16.472], [6.913, -0.069, 15.179]]}, "run_times": ["melt and quench of 2 cells with the learned potential PET-MAD, 64 runs (168 atoms): 2,907 to 5,144 s each on 4 vCPUs (AMD EPYC).", "r²SCAN relaxation, 128 runs (168 atoms): 144 to 926 s each on 16 vCPUs (AMD EPYC, Intel Xeon).", "HSE06 single point, 4 runs (168 atoms): 432 to 620 s each on 16 vCPUs (AMD EPYC)."]}